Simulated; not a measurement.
{"formula": "Tl2U2S5", "space_group": "Cmce", "property": "altermagnetism and spin splitting", "method": {"name": "r²SCAN+rVV10", "program": "dft", "known_error": "Its classing of a given order agreed with a second analysis for all 137 antiferromagnets in our tests, so it is as sure as the calculated order and structure."}, "notes": ["These values belong to the calculated collinear order, which may well not be the real one, and another order would have others.", "The values leave out spin–orbit coupling.", "The remaining notes are on the crystal's structure and ground state.", "A partly filled 5f shell has several states in r²SCAN, and a calculation can end in one that is up to 0.1 eV per atom above the lowest, with another gap and another ranking of the magnetic orders.", "The moments on uranium are the spins alone, without the orbital moment, which opposes the spin and is usually as large or larger. The real moments on uranium, and their order, may be quite different, or they may vanish.", "r²SCAN puts the filled 5f levels of uranium too high and the empty ones too low, so the real gap may be much wider than r²SCAN's.", "With spin–orbit coupling a gap in r²SCAN+rVV10 is usually too narrow, so it needn't be nearer the real one than the gap without.", "r²SCAN+rVV10 can choose the wrong magnetic order, or give one to a crystal that really has none."], "caution": "The crystal's structure or ground state is in some doubt; see the notes after the results.", "structure": {"cell": {"a": 15.455, "b": 7.621, "c": 7.622}, "sites": [["Tl", "8d", 0.203, 0, 0], ["U", "8f", 0, 0.1622, 0.3377], ["S", "4a", 0, 0, 0], ["S", "16g", 0.1107, 0.1455, 0.6452]], "relaxed_in": "r²SCAN+rVV10", "starting_structure": "a calculated one from the Alexandria database"}, "values": {"is_altermagnet": false, "largest_spin_moment_within_a_sphere_μB": 1.85, "best_other_order_less_best_altermagnet_meV_per_magnetic_atom": -5.8}, "ground_state": {"method": "r²SCAN+rVV10", "program": "dft", "energy_above_hull_meV_per_atom": 18, "magnetic_order": "antiferromagnetic"}, "notes_on_the_results": {"notes": ["In the calculated order, spins are opposed in all of the U–U pairs at 3.50 Å and in half at 4.04 Å. The real crystal's pattern can be another.", "It isn't an altermagnet, since a translation takes one spin's atoms to the other's, which makes the two spins' bands the same at every k-point. Of the orders that were searched, the best altermagnet lies 5.8 meV per U higher. That compares the best order of each sort on the structure and k-points of the search's rougher runs, and so leaves out what each gains by relaxing.", "The remaining notes are on the crystal's structure and ground state.", "The ground state's band edges weren't searched for again with spin–orbit coupling, so its gap with that may be too wide."]}}